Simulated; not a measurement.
{"formula": "Ca2NiSn8", "space_group": "P4/mmm", "property": "Bader charges", "method": {"name": "r²SCAN, with Bader's analysis of the density", "program": "our DFT code", "known_error": "In our tests on over 100 crystals, our DFT code's and VASP's mean charges of an element differed by 0.01 e in the median, and by about 0.3 e at most, in perchlorates, where our DFT code's match a calculation with all the electrons."}, "notes": ["Sites are numbered by element in the order of the structure's list, and are given only where an element's atoms differ by 0.05 e or more.", "A Bader charge is not an oxidation state: in a salt it's usually smaller, and in an alloy it also counts how the atoms share the space.", "Our own script averages the atoms' charges, and gives any maximum of the density on a bond between two like atoms of a non-metal or metalloid to those atoms.", "Electrons between the atoms, as in an electride, count as an atom's unless the density has a maximum there.", "The values leave out spin–orbit coupling.", "The remaining notes are on the crystal's structure and ground state.", "r²SCAN puts grey tin, the reference for Sn, about 0.1 eV per atom too far below white tin, the metal (against the real difference in Mehl et al., arXiv:2010.07168). So a metal's formation energy can be about 0.1 eV too high for each Sn atom, as our fit to measured intermetallics also finds, with a wide scatter. That changes its energy above the hull only where elemental Sn is a competing phase."], "values": {"mean_charges_e": {"Ca": 1.33, "Ni": -0.35, "Sn": -0.29}, "charges_of_unlike_sites_e": {"Sn1": -0.45, "Sn2": -0.42, "Sn3": -0.14}, "mean_basin_volumes_Å3": {"Ca": 14.2, "Ni": 15.5, "Sn": 28.7}}, "structure": {"cell": {"a": 4.667, "c": 12.548}, "sites": [["Ca", "2g", 0, 0, 0.3085], ["Ni", "1a", 0, 0, 0], ["Sn", "2e", 0, 0.5, 0.5], ["Sn", "2h", 0.5, 0.5, 0.309], ["Sn", "4i", 0, 0.5, 0.1188]], "relaxed_in": "r²SCAN", "starting_structure": "a calculated one from the Alexandria database"}, "ground_state": {"method": "r²SCAN", "program": "our DFT code", "energy_above_hull_meV_per_atom": 97, "magnetic_order": "none"}, "run_times": {"this_property": ["Our DFT code, r²SCAN single point with Bader charges (11 atoms, 324 k-points): 33 s on 4 vCPUs (AMD EPYC)."]}}